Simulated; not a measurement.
{"material": "amorphous Sb₅S₄₈Te₄₇", "nominal_atomic_percent": {"S": 48.0, "Sb": 5.0, "Te": 47.0}, "how_its_cells_were_made": "A learned potential (a NEP) cooled 6 melts of about 99 atoms (starting temperature 1200 K) at 0.7 K/ps, under 0.3 GPa, and another, PET-MAD, annealed them. VASP, in r²SCAN+rVV10 without spin, then relaxed each glass's atoms and volume at 0 K. The melts were cooled under a load, which was chosen to bring six trial glasses near their measured densities. So fast a quench leaves more disorder than a real glass has, and the composition may really crystallise or unmix.", "cell": "Number 2 of 6. One cell's values scatter about the glass's.", "atoms_in_the_cell": {"S": 48, "Sb": 6, "Te": 47}, "structure": {"method": "A learned potential's quench, last relaxed in r²SCAN+rVV10 by our DFT code.", "cubic_cell_side_angstrom": 14.549, "positions_angstrom": {"S": [[1.47, 0.16, 13.93], [8.19, 12.99, 9.59], [12.62, 10.74, 4.72], [12.61, 2.87, 2.03], [4.42, 0.59, 7.79], [11.52, 2.28, 11.42], [10.8, 13.32, 12.1], [0.67, 1.44, 0.78], [4.3, 3.51, 13.1], [2.69, 8.56, 13.41], [9.31, 12.31, 1.33], [9.49, 14.06, 4.26], [12.97, 8.68, 7.67], [8.04, 6.5, 8.24], [14.13, 7.02, 14.23], [9.88, 7.82, 1.3], [10.95, 14.5, 8.52], [1.25, 10.11, 7.95], [6.12, 2.64, 2.03], [6.12, 5.19, 10.83], [10.98, 9.56, 10.73], [2.5, 7.66, 4.59], [9.36, 1.49, 1.03], [6.9, 12.38, 12.92], [0.68, 10.16, 1.21], [0.21, 0.38, 12.34], [4.82, 12.15, 9.95], [7.8, 0.57, 7.19], [1.6, 0.69, 9.47], [5.46, 0.35, 0.21], [11.56, 7.32, 8.3], [3.07, 6.96, 12.18], [10.28, 4.49, 0.15], [7.98, 5.45, 9.99], [13.44, 4.84, 9.56], [13.79, 7.66, 3.23], [10.82, 7.11, 4.59], [7.67, 9.91, 7.27], [13.76, 12.99, 7.68], [6.05, 1.26, 11.4], [3.35, 0.53, 4.24], [10.26, 3.33, 8.11], [0.07, 7.98, 10.77], [12.4, 5.52, 7.89], [5.36, 8.14, 9.19], [1.44, 11.59, 11.52], [4.2, 10.77, 6.72], [7.5, 8.38, 4.13]], "Sb": [[6.4, 2.53, 14.0], [10.56, 12.38, 9.79], [0.21, 9.1, 12.97], [13.85, 10.02, 9.58], [7.02, 11.19, 10.72], [1.04, 7.71, 1.56]], "Te": [[4.53, 8.32, 6.87], [4.83, 5.08, 6.29], [11.73, 10.33, 0.13], [11.23, 3.61, 3.81], [8.31, 2.55, 8.93], [9.8, 9.13, 3.89], [13.25, 0.3, 9.2], [6.36, 8.26, 12.67], [5.6, 12.05, 3.36], [8.64, 5.63, 13.47], [8.17, 14.09, 2.19], [8.4, 9.83, 13.67], [12.73, 0.61, 5.1], [6.32, 9.55, 2.31], [1.58, 12.5, 7.58], [5.44, 0.72, 5.59], [3.05, 8.03, 9.87], [9.17, 1.83, 11.55], [6.38, 11.81, 6.38], [4.85, 6.18, 3.62], [0.13, 9.35, 4.71], [4.31, 11.61, 0.76], [10.7, 8.43, 12.74], [1.65, 5.88, 5.98], [12.02, 4.65, 11.49], [3.18, 2.78, 3.3], [6.41, 6.55, 0.46], [11.24, 6.08, 2.12], [3.22, 4.76, 0.28], [2.36, 11.04, 2.72], [12.63, 12.41, 2.94], [2.39, 4.87, 9.57], [0.83, 3.98, 4.13], [4.85, 3.71, 9.25], [0.67, 3.72, 14.36], [13.6, 2.28, 7.02], [5.08, 13.99, 12.52], [0.31, 13.74, 3.78], [9.07, 1.57, 5.39], [12.74, 12.19, 12.96], [7.64, 5.0, 6.34], [11.64, 0.92, 0.8], [3.55, 10.65, 11.54], [7.12, 4.67, 2.83], [1.18, 2.47, 11.29], [2.07, 1.4, 7.22], [9.87, 10.43, 6.52]]}}, "density": {"method": "The volume that VASP's r²SCAN+rVV10 gave after the learned potential's quench.", "known_error": "It was about 4% under the measured density in 32 chalcogenide glasses and films.", "g_per_cm3": 4.46}, "thermal_conductivity": {"method": "Calculated by the harmonic theory of Allen and Feldman, in r²SCAN+rVV10 without spin, by our plane-wave PAW DFT code. That relaxed the cell's atoms again at its volume, to 0.003 eV/Å, and found its force constants by perturbation theory, at 300 eV and Γ. They were interpolated to 4×4×4 wavevectors, with the long-ranged forces of the Born charges. A mode's diffusivity sums its couplings to the others by the heat flux, and we gave that sum's delta function a Gaussian's standard deviation of 0.37 meV, which is four spacings of the lower half of the modes. The modes have Bose–Einstein statistics, and the structure is frozen at every temperature. Anharmonicity, the long free paths of sound waves, any electrons' heat and a film's interfaces are left out.", "known_error": "It usually reads low, and it failed its check on changes. For about 35 chalcogenide glasses and films at room temperature, it gave a median of about 0.75 of the measured value, and 0.6 to 1.15 for eight in ten. Most bulk selenides read about 0.7, as did Ge₂Sb₂Te₅, the best-measured film, while one laboratory's films and two Te-rich glasses mostly read high. It followed the changes among bulk Ge–Ga–Se glasses, but among like tellurides it did worse than assuming none. Other temperatures are unchecked, and many such glasses soften or crystallise below 600 K.", "at_300_k_w_per_m_k": 0.154, "along_x_y_and_z_at_300_k_w_per_m_k": [0.154, 0.148, 0.16], "by_temperature_w_per_m_k": {"100 K": 0.14, "150 K": 0.148, "200 K": 0.151, "250 K": 0.153, "300 K": 0.154, "400 K": 0.155, "500 K": 0.156, "600 K": 0.156}}, "dielectric_response": {"method": "Perturbation theory in r²SCAN+rVV10 by our DFT code, on one shifted k-point, with the ions' part from the harmonic modes at Γ. One soft mode can dominate that part in a cell.", "known_error": "These weren't checked against measurements, and defect levels in a quenched cell's gap can inflate them. In 99 chalcogenide cells the electronic constant was a median 6% above that of a method in VASP, and the static one 9%. In this cell, the program warned that the k-points may be too few for this response.", "electronic_dielectric_constant": 12.2, "static_dielectric_constant": 27.8, "mean_born_charges_e": {"S": -1.43, "Sb": 3.14, "Te": 1.06}}, "run_times": ["r²SCAN+rVV10 relaxation, perturbation theory with a field and Allen–Feldman sums in our DFT code (101 atoms): 823 s on 16 vCPUs (AMD EPYC)."]}